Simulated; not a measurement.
{"formula": "LiNp2I8", "space_group": "P-1", "property": "magnetic ground state among collinear orders", "method": {"name": "r²SCAN+rVV10", "program": "dft", "known_error": "On compounds of Ce, Yb and the actinides in our tests, it told rightly whether a magnet has a net moment or is an antiferromagnet in 29 of 41, and gave moments to 30 of 43 that have no magnetic order."}, "notes": ["The moments are spins alone, and a site's is that within a sphere whose radius is about 0.4 of its atom's shortest bond.", "A label such as I1 counts that element's sites, in the structure's order.", "A partly filled 5f shell has several states in r²SCAN, and a calculation can end in one that is up to 0.1 eV per atom above the lowest, with another gap and another ranking of the magnetic orders.", "The moments on neptunium are the spins alone, without the orbital moment, which opposes the spin and is usually as large or larger. The real moments on neptunium, and their order, may be quite different, or they may vanish.", "r²SCAN puts the filled 5f levels of neptunium too high and the empty ones too low, so the real gap may be much wider than r²SCAN's, as it was by 1.5 to 2 eV in our tests of three dioxides.", "The ground state leaves out spin–orbit coupling, which may narrow its gap."], "caution": "Some of these results are doubtful; see the notes after them.", "values": {"magnetic_order": "ferromagnetic", "kind_of_order_is_decided_in_this_method": false, "net_moment_μB_per_formula_unit": 7.0, "magnetisation_T": 0.17, "site_moments_μB": {"Np": 3.48, "I1": -0.06, "I2": -0.03, "I3": -0.06, "I4": -0.05}}, "structure": {"cell": {"a": 7.854, "b": 7.944, "c": 8.453, "alpha": 86.71, "beta": 89.79, "gamma": 62.52}, "sites": [["Li", "1a", 0, 0, 0], ["Np", "2i", 0.2428, 0.0193, 0.635], ["I", "2i", -0.0015, 0.1977, 0.3247], ["I", "2i", 0.0515, 0.6716, 0.1842], ["I", "2i", 0.4343, 0.794, 0.9279], ["I", "2i", 0.4458, 0.2686, 0.5744]], "relaxed_in": "r²SCAN+rVV10", "starting_structure": "a calculated one from the Alexandria database"}, "ground_state": {"method": "r²SCAN+rVV10", "program": "dft", "energy_above_hull_meV_per_atom": 58}, "notes_on_the_results": {"notes": ["By their coarse meshes of k-points, the list's energies can be several meV off.", "The crystal's relaxation moved far from the starting structure.", "The magnetic order is undecided, since the lowest states are too close to rank with confidence. One of them has opposed spins and no net moment, and the values are for another.", "This is the lowest state found from 21 collinear starts. The list's distances and energies, per Np, are from rougher runs with fewer k-points, on the structure relaxed from parallel spins. With the two compared states relaxed and with the full k-points, the best other state lies 1.3 meV per Np higher. The gap depends on the order: in r²SCAN+rVV10 and on the same k-points, another state, with opposed spins and no net moment, has a gap of 0.22 eV. The list leaves out further states, from +5.6 up.", "Its bands and formation energy have no values with spin–orbit coupling, since the further runs for that didn't find the crystal's gap again, even without the coupling.", "The sizes of their spin moments in μB with the coupling, and in brackets without it, are: Np 3.33 (3.48), net 6.78 (7.00) per formula unit."]}}